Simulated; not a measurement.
{"formula": "C20H14N2O2", "space_group": "P-1", "property": "point defect", "of": {"defect": "Cl on O's site", "site": ["O", "2i", 0.4048, 0.9165, 0.674]}, "method": {"name": "r²SCAN+rVV10 supercell at one k-point, searched from several starting structures in PBEsol, relaxed in VASP, given its energies by single points in our DFT code, corrected for its size, and set against HSE06's band edges", "program": "VASP 6.6.1 for the supercells' structures, with our DFT code for their energies, our DFT code for the band edges and the permittivity, and pydefect 0.10.1 for the correction", "known_error": "Twenty donors' levels were 0.15 eV from measured ones on average, but the seven deeper than 0.1 eV were 0.4 off and the worst 1.4; formation energies were 0.5 eV off for Schottky and Frenkel pairs, nearly all in halides, and a like calculation of neutral oxygen vacancies was 0.8 eV off. All those tests but the oxygen vacancies' had VASP's energies for the supercells, and not our DFT code's. The cells weren't relaxed again in our DFT code, which would usually change the energies only slightly."}, "caution": "Some of these results are doubtful; see the notes after them.", "values": {"host_band_gap_eV": 2.61, "stable_charges": [1, 0], "further_charges_may_be_stable": true, "transition_levels": [{"charges": "+1/0", "above_valence_band_eV": null, "below_conduction_band_eV": null}], "formation_energy_with_fermi_level_at_valence_band_top_eV": {"+1": 0.69, "0": null}, "formation_energy_with_fermi_level_in_mid_gap_eV": 1.99, "growth_for_these_energies": {"chemical_potentials_from_elements_at_0_K_eV": {"Cl": -2.39, "O": -2.56}, "in_equilibrium_with": ["the phases into which the crystal would decompose, in its place", "elemental C", "solid CH₄ from the Materials Project", "solid NH₃·H₂O", "solid H₂O from the Materials Project", "solid NH₄Cl from the Materials Project"]}, "unpaired_electrons": {"+1": 0, "0": 1}}, "structure": {"cell": {"a": 5.79, "b": 8.641, "c": 14.872, "alpha": 74.18, "beta": 80.84, "gamma": 81.81}, "sites": [["C", "2i", 0.0065, 0.2433, 0.3173], ["C", "2i", 0.0254, 0.8387, 0.7533], ["C", "2i", 0.0552, 0.7647, 0.5233], ["C", "2i", 0.0635, 0.0219, 0.8786], ["C", "2i", 0.0952, 0.2975, 0.6312], ["C", "2i", 0.1114, 0.778, 0.358], ["C", "2i", 0.1157, 0.505, 0.1361], ["C", "2i", 0.1424, 0.0494, 0.1144], ["C", "2i", 0.148, 0.3171, 0.465], ["C", "2i", 0.1588, 0.1403, 0.1761], ["C", "2i", 0.173, 0.361, 0.3027], ["C", "2i", 0.1853, 0.8109, 0.4336], ["C", "2i", 0.1838, 0.6095, 0.0504], ["C", "2i", 0.2246, 0.3434, 0.5443], ["C", "2i", 0.2288, 0.9181, 0.7445], ["C", "2i", 0.251, 0.4678, 0.2112], ["C", "2i", 0.2479, 1.005, 0.8093], ["C", "2i", 0.3926, 0.6803, 0.0374], ["C", "2i", 0.4557, 0.548, 0.1982], ["C", "2i", 0.4736, 0.3493, 0.8894], ["H", "2i", 0.0478, 0.5481, 0.8533], ["H", "2i", 0.0757, 0.095, 0.9261], ["H", "2i", 0.0748, 0.6371, -0.0059], ["H", "2i", 0.1509, 0.3216, 0.6918], ["H", "2i", 0.2103, 0.8127, 0.2886], ["H", "2i", 0.2901, 0.0308, 0.0623], ["H", "2i", 0.3198, 0.1931, 0.1723], ["H", "2i", 0.3393, 0.8742, 0.4252], ["H", "2i", 0.3132, 0.293, 0.8974], ["H", "2i", 0.3393, 0.8782, 0.6265], ["H", "2i", 0.3814, 0.4043, 0.5348], ["H", "2i", 0.4048, 0.0656, 0.8002], ["H", "2i", 0.4481, 0.7608, 0.9699], ["H", "2i", 0.5105, 0.5276, 0.6731], ["O", "2i", 0.4129, 0.4714, 0.7319], ["O", "2i", 0.4048, 0.9165, 0.674], ["N", "2i", 0.1132, 0.805, 0.5981], ["N", "2i", 0.2521, 0.3814, 0.3771]], "relaxed_in": "r²SCAN+rVV10", "starting_structure": "a measured one from the Crystallography Open Database"}, "ground_state": {"method": "r²SCAN+rVV10", "program": "our DFT code", "energy_above_hull_meV_per_atom": 206, "magnetic_order": "none"}, "notes_on_the_results": {"notes": ["Charges from +1 to −1 were calculated, in a supercell of 152 atoms whose images lie 9.7 Å apart. There, at one mean-value k-point, away from Γ, VASP relaxed ten defect structures with PBEsol, and then, with r²SCAN+rVV10, the best at each charge that the defect held. A relaxation stops, often at its first step in the second functional, once it is predicted to gain under 4 meV more in the first or 8 meV in the second, and that gain is counted. One that runs out of steps may have up to 50 meV left. The size correction (after Kumagai and Oba) uses a static permittivity of 2.7 to 4.7 by axis. Of two sites it is on the one that is lowest at a charge of +1, by 0.03 eV in PBEsol. Its other charges were started only there, and on another site its levels may differ.", "Aligned by the mean electrostatic potential, HSE06's valence-band top lies 0.30 eV below r²SCAN+rVV10's, and its conduction-band bottom 0.35 eV above r²SCAN+rVV10's, whose gap is 1.97 eV with the supercell's settings. Unless it is said below, a deep level stays put while those edges move, so its depth changes by that edge's shift.", "The formation energies and levels are from single points in our DFT code with r²SCAN+rVV10, at the same k-point, on the structures that VASP relaxed: the perfect cell's and the defect's at charges of +1, 0 and −1. The elements' energies are our DFT code's too, as the chemical potentials are. The structures, the spins, the orbitals that decide which states count and the relaxation that follows a capture are VASP's. So are r²SCAN's own gap and band edges above.", "At a charge of 0 the electron has a wide orbital made of the band's own states, so that electron's energy is counted from the conduction-band bottom, and moves with it from r²SCAN to HSE06. It isn't clear whether one of its orbitals shifts with a band edge from r²SCAN to HSE06, which leaves its donor level (between 1.04 and 1.39 eV below the conduction-band bottom) unsettled.", "At a charge of +1, it has 1 C at 1.73 Å, where O had 1 H at 1.00 Å and 1 C at 1.34 Å (of which 1 H is now 2.21 Å away), and one H atom has moved 1.2 Å away from the defect's site. At a charge of 0, with one unpaired electron and 54% of the atoms' spin on two N and one C, it has 1 C at 1.73 Å, where O had 1 H at 1.00 Å and 1 C at 1.34 Å (of which 1 H is now 2.25 Å away), and lies 0.3 Å off the site, and one H atom has moved 1.1 Å away from the defect's site.", "By these energies the crystal can't form from H₂, N₂ and O₂ at 1000 K and 1 bar (−0.71 eV for H, −1.03 eV for N and −1.10 eV for O), so, of the growths that its competing phases allow, the one that needs the least of those gases is taken, whether or not it is the best. These energies put the crystal 206 meV per atom above its competing phases of other formulas, so it is taken as level with them, which narrows the chemical potentials' range or fixes them.", "At a charge of 0 the defect can capture a hole from the valence-band top, which frees 1.56 eV. Its luminescence isn't settled, since its level (+1/0) turns on whether one of its orbitals moves with a band edge, which is in doubt, so these numbers are only for information. The atoms then move, by 1.3 amu^½ Å in mass-weighted distance, and give 0.19 eV to phonons, so the emission peaks at 1.37 eV. Of that relaxation, 0.03 eV is the correction for the cell's size, mostly for the ions' polarisation beyond it. The motion and its forces are only those within the cell. By the forces that set off that motion, the phonons' mean energy is 159 meV, and so the Huang–Rhys factor is 1.2. That makes the band 0.41 eV wide at half its height in the cold, and 0.41 eV at 300 K. The two states' parabolas cross 2.5 eV up, which is the classical barrier to capture without light. Any error in HSE06's gap passes into these energies.", "At a charge of −1 the extra electrons spread widely from each of the search's usual starting structures that settled in PBEsol, whose conduction band lies too low. So three distorted starting structures were relaxed again at a k-point where that band lies 0.09 eV higher. None gave a settled structure with those electrons localised in the gap. A DX centre isn't ruled out.", "These numbers aren't settled, and are only for information. With the Fermi level at the valence-band top, the formation energy came out at 2.25 eV at a charge of 0. Counted from the valence-band top, the runs put the level (+1/0) at 1.56 eV.", "With the Fermi level at the valence-band top, the formation energy is 5.17 eV at a charge of −1. By these runs that charge is never stable, and in a larger cell the defect may not keep it.", "No growth is in equilibrium with so unstable a crystal. Its own atoms' chemical potentials are on average 0.21 eV higher than those that are used, and one element's may be many times that, which would shift the formation energies, but not the levels. The supercell's shape and volume were held, and the strain around this Cl reaches its images, so the formation energies may be too high or too low.", "Only the nearest neighbours are listed, so longer bonds may be left out. HSE06 often makes so wide a gap too narrow, by a few tenths of an eV or, in the widest, by over 2 eV, so levels may lie further from one edge or both than is given, and one just inside the true gap may be missed. The edges' error also passes into the formation energies of charged states, and of those with a shallow or localised carrier.", "The remaining notes are on the crystal's structure and ground state.", "In our tests on crystals of molecules, so narrow a gap in r²SCAN+rVV10 was typically 25 to 40% narrower than HSE06's, which may itself be too narrow."]}, "run_times": {"this_property": ["Our DFT code, r²SCAN single point, 2 runs (76 atoms): 13 s (18 k-points) and 25 s (64 k-points) on 16 vCPUs (Intel Xeon).", "Our DFT code, r²SCAN single point with band energies, 3 runs (76 atoms): from 19 s (30 k-points, bands at 4 k-points) to 38 s (18 k-points, bands at 70 k-points) on 16 vCPUs (Intel Xeon), summing to 79 s.", "Our DFT code, HSE06 single point with band energies (76 atoms, 18 k-points, bands at 4 k-points): 6.3 min on 32 vCPUs (Intel Xeon).", "Our DFT code, r²SCAN DFPT Γ-point phonons, permittivity and Born charges with their ground state (76 atoms, 24 k-points, further k-points of its own for the field's response): 4.9 min on 16 vCPUs (Intel Xeon).", "pydefect, finite-size charge corrections, 12 runs: 2 to 4 s each on 4 vCPUs, summing to 31 s.", "Our DFT code, r²SCAN+rVV10 single point, 4 runs (152 atoms, 1 k-point): from 69 s to 2.2 min (charged cell) on 4 vCPUs (Intel Xeon), summing to 6.3 min.", "Our DFT code, r²SCAN+rVV10 single point with band energies (76 atoms, 30 k-points, bands at 4 k-points): 3.7 min on 4 vCPUs (Intel Xeon).", "Its runs, timed or not, include those on the perfect crystal, and any on an element, but not those behind its hull of competing phases."]}}